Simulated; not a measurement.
{"formula": "Co4As3S5", "space_group": "R3", "property": "magnetocrystalline anisotropy and orbital moments", "method": {"name": "r²SCAN with spin–orbit coupling, in the projected form, by second variation, summed by tetrahedra, without the spins' canting", "program": "dft", "known_error": "On 20 ferromagnetic metals in our tests, given their measured structures and orders, it had the measured easy direction for 16 and the anisotropy constant within a factor of two for 10, but another order can reverse its sign. r²SCAN has no unique form for spins that can tilt. On 60 random magnets with small cells, in the DFT code but with smearing, older PAW data and coarser k-meshes, the spin–orbit part in its multicollinear form, which we trust less, differed from the projected form's by a median of 21%, and had the other sign for 6."}, "notes": ["The anisotropy is for 0 K, and includes the dipolar energy. We haven't tested the orbital moments against measurements.", "An element's sites are numbered as they come in the structure.", "The remaining notes are on the crystal's structure and ground state.", "r²SCAN can give a metal moments that are too large, or that the real one lacks, and can choose the wrong order."], "structure": {"cell": {"a": 7.859, "c": 9.588}, "sites": [["Co", "3a", 0, 0, 0], ["Co", "9b", 0.0007, 0.5067, 0.992], ["As", "9b", 0.0074, 0.2519, 0.8672], ["S", "3a", 0, 0, 0.3781], ["S", "3a", 0, 0, 0.6058], ["S", "9b", 0.0909, 0.6772, 0.7876]], "relaxed_in": "r²SCAN", "starting_structure": "a calculated one, made by putting other elements into a structure from the Materials Project or the Crystallography Open Database and relaxing it with the learned potential PET-OMat"}, "values": {"anisotropy_constant_MJ_per_m3": 0.1, "anisotropy_energy_meV_per_magnetic_atom": 0.037, "easy_axis": "c", "direction_is_clear_of_the_k_point_error": true, "spin_magnetisation_T": 0.07, "orbital_moments_μB": {"spins along c": {"Co2": 0.017}, "spins along a": {"Co2": 0.012}}}, "ground_state": {"method": "r²SCAN", "program": "dft", "energy_above_hull_meV_per_atom": 40, "magnetic_order": "ferromagnetic"}, "notes_on_the_results": {"notes": ["Spin–orbit coupling is added to the collinear state by second variation. In r²SCAN the spin moments within atomic spheres are Co2 0.43, As −0.03 μB.", "The easy axis is c. Spins at right angles to it, along a, cost 0.0371 meV per magnetic atom more, so K = 0.104 MJ/m³, to within about 0.026 from the k-points and how they are summed.", "In meV per magnetic atom, the energy along a less that along c is made of +0.0290 from spin–orbit coupling in second variation with smearing, +0.0082 from removing the smearing and −0.0001 from the dipolar fields between the atoms (without a sample's shape). Half the change in each element's spin–orbit energy is Co +0.0369, As +0.0010, S −0.0096. That splits what two elements cause together equally between them, and would add up to the first part if second order were exact.", "Orbital moments are means over a site's atoms, projected on orthogonalised (Löwdin) atomic orbitals, in second variation, and positive where parallel to the atom's spin.", "The anisotropy field 2|K|/M would be 3.85 T and the hardness 5.31, but no field, magnetic hardness or energy product is given as a value where μ₀M is under 0.2 T.", "The dipolar part is summed over the spin density of the run without spin–orbit coupling. It leaves out each atom's field on itself, taking an atom to be all the points that lie nearest to it.", "In its projected form, r²SCAN sees the spin density only along the direction that is being tested, so a tilt of the spins away from that direction has no exchange field. Symmetry lets the spins cant when they lie along some of these directions. The projected form leaves out the energy of that canting, which can exceed the whole anisotropy, and reverse its sign.", "The finest k-mesh has 2,048 points. The directions' energies are summed on it by tetrahedra, which have no smearing but converge more slowly with the k-mesh. The density, the spin and orbital moments and the elements' shares have a Gaussian smearing of 0.1 eV. The PAW data and the cutoff, of 561 eV, are the defaults of the DFT code."]}, "run_times": {"this_property": ["r²SCAN single point (12 atoms, 256 k-points, spin-polarised): 55 s on 4 vCPUs (Intel Xeon).", "NumPy and SciPy, dipolar sum over the spin density: 8 s on 4 vCPUs (Intel Xeon).", "r²SCAN single point with force-theorem magnetic anisotropy, continued from the converged state (12 atoms, 256 k-points, 2,048-point k-mesh for the non-self-consistent bands, spin-polarised): 7.2 min on 4 vCPUs (Intel Xeon).", "Together these used 33 vCPU-minutes."]}}